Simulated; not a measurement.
{"material": "amorphous SiO₂/largely crystalline HfO₂ with an oxide layer of 75% Y and 25% Rb", "family": "dipole layers between amorphous silica and largely crystalline hafnia", "design": {"dopant": "Y", "codopant": "Rb", "share": 25}, "added_cations_1e14_per_cm2": {"Rb": 1.81, "Y": 5.44}, "method": "Learned potentials made this structure. NEP89 quenched the two films, and PET-MAD relaxed them, and then, with every mass set to 25 u, melted the middle of the stack at 5000 K, held it at 3200 K for 4.5 ps, cooled it to 1400 K in 9 ps and then to 100 K, and relaxed it. r²SCAN at 500 eV (PAW, Γ point, dipole correction) then relaxed it for up to 12 steps, towards 0.12 eV/Å. Atoms tagged 0 stayed where the potentials put them, and those tagged 2 moved as one body. The undoped stacks' and crystalline oxides' values were calculated beforehand in the DFT code, with the same PAW files. A threshold shift is the vacuum step of a blank, which is the same stack with a layer of HfO₂, less this stack's.", "check_against_measurements": "This method missed its check: for six elements, differences between mean shifts were 0.32 V off, where 0.25 was allowed and predicting no change gives 0.44. That supports a large change's direction, and not its size. The other quantities are unchecked. No measured shift was compared for Rb. Measured with Y alone, in other stacks: −0.14 V for 0.1 nm of its oxide, and −0.22 V for 0.7 nm (Zheng et al., IEEE Transactions on Electron Devices, 2022).", "limits": "There is no silicon channel, gate metal or fixed charge, and the layer was put at the interface by hand. The potentials have no explicit long-range electrostatics. PET-MAD's energies favour large dipoles more than r²SCAN's do, so it probably exaggerates differences between layers. The slab's free faces can set its gap. The melt's height is fixed by an assumed volume for each oxide, which the added thickness mostly repeats.", "note": "This is one small glass. Its step scatters from glass to glass by 0.6 to 1.2 V, depending on the layer, so only the mean of many is a prediction. A state's shares are as the DFT code divides it among the atoms, and another division would give other shares.", "zero_of_the_shifts": "The blank only adds HfO₂ to HfO₂, which should shift nothing, yet its vacuum step lies 0.26 ± 0.05 V from that of the stack with no layer, for an unknown cause. So the zero of these shifts is unsure by about that much, and those from the blank were mostly more negative than the measured ones.", "threshold_shift_of_all_cells_V": {"mean": -1.014, "standard_error": 0.09, "cells": 125, "mean_from_the_stack_with_no_layer": -0.749}, "r2SCAN": {"vacuum_step_hafnia_less_silica_eV": -0.328, "slab_gap_eV": 3.803, "highest_filled_state_shares": {"O": 0.95, "Si": 0.0, "Hf": 0.04, "Y": 0.0, "Rb": 0.0}, "lowest_empty_state_shares": {"O": 0.58, "Si": 0.06, "Hf": 0.06, "Y": 0.2, "Rb": 0.1}, "threshold_shift_V": -1.261, "largest_force_left_eV_per_angstrom": 0.471, "dopants": {"Rb": {"effective_coordination_number": 5.29, "oxygen_bond_angstrom": 2.968, "share_of_its_oxygens_on_Si": 0.46, "share_of_its_oxygens_on_Hf": 0.54}, "Y": {"effective_coordination_number": 5.12, "oxygen_bond_angstrom": 2.241, "share_of_its_oxygens_on_Si": 0.37, "share_of_its_oxygens_on_Hf": 0.67}}, "Si_O_Si_bridges": 43, "oxygens_on_one_Si": 10, "O_O_bonds": 0}, "structure_from_the_learned_potentials": {"cell_angstrom": [10.5, 10.5, 29.0], "elements": "O Si O O Si O O O O O O O Si Si O O Si Si O O Si O O O O O O Si Si O Si Si O Si Si Si O Si O O O Si Si O O O O O Si Si O O Si Si O O O O O O Si O O O O Si O O O O Si O O O O Hf O O Hf O O O O O O O Hf O O O O O O Hf O O O O Hf O O O Hf Hf O O Hf Hf O O O O O O O O Hf O Hf O Hf Hf O Hf O Hf O Hf O Hf Hf O Hf O O Hf O Hf Hf O O Hf O Hf O O O O O Y O Y Rb O Rb O Y Y O Y Y O", "tags": "111010100010011100000100100111111011000101011111000100100001010010110010122222112211112221212122112212111122211111121222122221212111212122211211111111111111111111", "positions_angstrom": [[1.963, 7.916, 10.07], [1.362, 7.589, 11.544], [0.094, 1.302, 10.72], [10.174, 3.996, 5.18], [7.964, 3.341, 13.035], [6.128, 1.006, 5.658], [5.731, 1.02, 10.278], [4.032, 7.667, 8.282], [0.287, 7.834, 7.496], [8.171, 8.088, 7.846], [9.857, 0.72, 16.297], [9.475, 1.37, 5.572], [5.433, 10.312, 6.553], [3.444, 4.081, 9.565], [9.691, 8.556, 9.835], [6.528, 4.027, 12.536], [9.619, 8.668, 8.246], [2.504, 10.096, 6.814], [2.319, 4.42, 5.559], [2.261, 8.677, 6.012], [0.765, 8.012, 5.952], [6.842, 7.16, 9.875], [1.303, 0.606, 6.441], [10.314, 9.224, 5.341], [6.013, 9.103, 11.808], [5.412, 8.695, 6.235], [7.575, 3.194, 5.482], [3.888, 5.323, 14.702], [5.04, 10.319, 11.131], [4.77, 4.62, 10.499], [6.736, 7.656, 11.404], [8.996, 1.26, 10.824], [10.256, 4.24, 9.793], [4.936, 7.294, 6.978], [5.307, 4.958, 12.006], [0.889, 4.793, 10.825], [6.409, 2.52, 7.785], [6.594, 1.3, 8.846], [6.242, 6.45, 7.425], [3.091, 2.605, 10.085], [8.523, 5.543, 8.404], [9.348, 8.877, 11.383], [10.264, 0.127, 6.225], [8.112, 1.344, 9.429], [9.111, 4.392, 13.397], [4.09, 0.281, 12.373], [5.816, 6.542, 12.169], [2.258, 5.096, 10.021], [9.132, 2.937, 5.889], [0.816, 5.0, 5.813], [6.099, 10.469, 8.036], [0.3, 8.731, 12.099], [6.217, 2.586, 6.159], [9.75, 4.507, 8.278], [1.152, 3.75, 12.042], [9.269, 3.171, 7.493], [0.504, 5.069, 7.411], [4.152, 6.164, 6.101], [0.719, 6.55, 5.248], [4.147, 9.322, 10.257], [3.755, 4.588, 6.332], [4.13, 4.811, 13.151], [2.544, 9.824, 8.406], [3.454, 4.271, 7.895], [8.255, 7.801, 11.974], [7.463, 6.754, 8.417], [7.669, 2.426, 14.378], [8.39, 2.377, 11.814], [3.888, 0.28, 6.412], [4.923, 3.544, 5.833], [3.149, 8.608, 9.247], [9.679, 10.195, 7.688], [9.166, 0.699, 20.192], [2.766, 2.506, 21.8], [0.04, 2.498, 21.994], [4.17, 7.747, 22.29], [2.798, 0.749, 23.75], [8.049, 0.75, 23.751], [7.817, 2.534, 19.767], [1.272, 9.699, 17.954], [0.034, 5.994, 21.999], [8.044, 4.248, 23.765], [1.404, 0.754, 19.998], [6.652, 0.832, 19.884], [9.728, 3.688, 16.044], [1.484, 4.182, 19.72], [9.416, 4.244, 22.29], [2.794, 4.246, 23.76], [0.359, 0.743, 23.809], [9.22, 9.452, 18.27], [2.757, 5.992, 21.802], [2.231, 5.378, 15.053], [8.007, 5.992, 21.804], [7.778, 5.99, 19.614], [8.016, 2.508, 21.804], [0.04, 9.492, 21.991], [9.136, 6.131, 18.115], [3.916, 7.744, 20.15], [1.507, 2.497, 23.382], [8.046, 7.745, 23.755], [6.456, 9.45, 18.122], [5.605, 7.752, 23.82], [2.276, 7.138, 16.245], [8.467, 2.13, 16.23], [8.647, 10.309, 11.53], [9.125, 4.263, 20.143], [4.17, 4.248, 22.289], [6.758, 2.5, 23.387], [5.286, 9.497, 21.998], [4.047, 2.335, 18.099], [3.967, 9.562, 18.16], [6.367, 6.251, 18.004], [9.148, 7.715, 20.137], [3.952, 4.44, 19.922], [0.421, 7.751, 16.287], [0.355, 7.746, 23.814], [5.286, 0.705, 18.439], [5.61, 0.748, 23.812], [9.422, 7.743, 22.287], [5.602, 4.248, 23.818], [7.82, 9.444, 19.715], [4.175, 0.75, 22.286], [2.794, 7.745, 23.757], [6.754, 5.998, 23.39], [5.291, 2.501, 21.997], [5.242, 7.848, 18.579], [5.283, 6.0, 22.003], [10.423, 0.681, 18.557], [2.764, 9.496, 21.801], [2.54, 5.99, 19.611], [10.419, 7.766, 18.316], [6.652, 1.897, 17.264], [1.506, 9.493, 23.382], [1.308, 6.044, 17.885], [8.016, 9.496, 21.802], [2.583, 2.451, 19.553], [0.352, 4.244, 23.816], [9.426, 0.745, 22.284], [6.756, 9.497, 23.384], [3.956, 0.736, 20.129], [1.392, 7.796, 19.751], [1.502, 5.992, 23.386], [9.11, 2.362, 18.247], [2.551, 9.546, 19.655], [4.679, 4.409, 15.739], [1.557, 1.83, 14.13], [2.568, 7.535, 12.577], [1.294, 2.133, 17.852], [4.212, 6.91, 14.936], [1.932, 1.724, 11.679], [6.637, 7.738, 20.048], [3.941, 8.623, 13.577], [8.125, 6.392, 15.442], [2.69, 9.087, 15.287], [4.955, 2.038, 14.517], [6.708, 4.114, 19.4], [0.574, 3.855, 14.23], [5.078, 4.379, 17.94], [3.689, 6.566, 17.814], [1.441, 0.376, 15.843], [10.435, 4.237, 18.189], [0.475, 6.23, 11.466]]}, "structure_after_r2SCAN": {"cell_angstrom": [10.5, 10.5, 29.0], "elements": "O Si O O Si O O O O O O O Si Si O O Si Si O O Si O O O O O O Si Si O Si Si O Si Si Si O Si O O O Si Si O O O O O Si Si O O Si Si O O O O O O Si O O O O Si O O O O Si O O O O Hf O O Hf O O O O O O O Hf O O O O O O Hf O O O O Hf O O O Hf Hf O O Hf Hf O O O O O O O O Hf O Hf O Hf Hf O Hf O Hf O Hf O Hf Hf O Hf O O Hf O Hf Hf O O Hf O Hf O O O O O Y O Y Rb O Rb O Y Y O Y Y O", "tags": "111010100010011100000100100111111011000101011111000100100001010010110010122222112211112221212122112212111122211111121222122221212111212122211211111111111111111111", "positions_angstrom": [[1.962, 7.97, 10.084], [1.35, 7.588, 11.54], [0.117, 1.326, 10.562], [10.174, 3.996, 5.18], [8.03, 3.53, 12.708], [6.128, 1.006, 5.658], [5.707, 1.129, 10.227], [4.032, 7.667, 8.282], [0.287, 7.834, 7.496], [8.171, 8.088, 7.846], [9.928, 1.32, 15.799], [9.475, 1.37, 5.572], [5.433, 10.312, 6.553], [3.482, 4.171, 9.535], [9.689, 8.609, 9.842], [6.732, 4.403, 12.158], [9.619, 8.668, 8.246], [2.504, 10.096, 6.814], [2.319, 4.42, 5.559], [2.261, 8.677, 6.012], [0.765, 8.012, 5.952], [6.873, 7.2, 9.861], [1.303, 0.606, 6.441], [10.314, 9.224, 5.341], [6.118, 9.274, 11.697], [5.412, 8.695, 6.235], [7.575, 3.194, 5.482], [3.94, 5.355, 14.392], [5.053, 10.41, 11.044], [4.838, 4.842, 10.274], [6.759, 7.789, 11.341], [9.034, 1.285, 10.714], [10.268, 4.24, 9.778], [4.936, 7.294, 6.978], [5.364, 5.142, 11.778], [0.91, 4.818, 10.783], [6.409, 2.52, 7.785], [6.594, 1.3, 8.846], [6.242, 6.45, 7.425], [3.239, 2.695, 10.082], [8.523, 5.543, 8.404], [9.371, 8.949, 11.386], [10.264, 0.127, 6.225], [8.127, 1.201, 9.338], [9.318, 4.405, 13.021], [4.09, 0.339, 12.261], [5.702, 6.781, 12.07], [2.264, 5.16, 9.968], [9.132, 2.937, 5.889], [0.816, 5.0, 5.813], [6.099, 10.469, 8.036], [0.304, 8.745, 12.122], [6.217, 2.586, 6.159], [9.75, 4.507, 8.278], [1.272, 3.767, 11.945], [9.269, 3.171, 7.493], [0.504, 5.069, 7.411], [4.152, 6.164, 6.101], [0.719, 6.55, 5.248], [4.19, 9.301, 10.254], [3.755, 4.588, 6.332], [4.182, 4.827, 12.852], [2.544, 9.824, 8.406], [3.454, 4.271, 7.895], [8.253, 7.885, 11.975], [7.463, 6.754, 8.417], [7.566, 2.726, 14.048], [8.316, 2.471, 11.533], [3.888, 0.28, 6.412], [4.923, 3.544, 5.833], [3.159, 8.611, 9.245], [9.679, 10.195, 7.688], [9.296, 1.25, 19.665], [2.882, 3.076, 21.288], [0.156, 3.067, 21.482], [4.286, 8.317, 21.778], [2.914, 1.318, 23.239], [8.166, 1.319, 23.239], [7.863, 3.064, 19.276], [1.384, 10.285, 17.384], [0.15, 6.564, 21.487], [8.16, 4.818, 23.254], [1.529, 1.293, 19.473], [6.749, 1.341, 19.479], [9.665, 4.23, 15.665], [1.56, 4.836, 19.345], [9.533, 4.814, 21.778], [2.91, 4.816, 23.248], [0.475, 1.312, 23.298], [9.354, 10.016, 17.73], [2.873, 6.561, 21.291], [2.306, 5.393, 14.77], [8.123, 6.562, 21.292], [7.871, 6.549, 19.116], [8.132, 3.078, 21.292], [0.156, 10.062, 21.479], [9.214, 6.717, 17.603], [4.039, 8.296, 19.634], [1.623, 3.066, 22.87], [8.162, 8.315, 23.243], [6.569, 10.03, 17.613], [5.721, 8.322, 23.308], [2.403, 7.328, 15.771], [8.475, 2.658, 15.876], [8.729, 10.397, 11.586], [9.213, 4.838, 19.639], [4.286, 4.818, 21.778], [6.874, 3.07, 22.875], [5.402, 10.066, 21.486], [4.11, 2.861, 17.686], [4.084, 10.112, 17.679], [6.458, 6.774, 17.513], [9.28, 8.291, 19.616], [4.036, 4.964, 19.45], [0.568, 8.297, 15.702], [0.471, 8.315, 23.303], [5.348, 1.248, 18.061], [5.726, 1.318, 23.3], [9.538, 8.313, 21.775], [5.719, 4.818, 23.307], [7.956, 10.022, 19.193], [4.292, 1.32, 21.774], [2.91, 8.315, 23.245], [6.87, 6.567, 22.878], [5.407, 3.071, 21.485], [5.367, 8.391, 18.07], [5.399, 6.57, 21.492], [10.581, 1.31, 18.027], [2.88, 10.065, 21.29], [2.645, 6.547, 19.15], [10.501, 8.313, 17.839], [6.729, 2.56, 17.034], [1.622, 10.062, 22.87], [1.354, 6.58, 17.4], [8.132, 10.065, 21.291], [2.657, 3.08, 19.108], [0.468, 4.814, 23.304], [9.543, 1.314, 21.773], [6.872, 10.067, 22.872], [4.052, 1.273, 19.666], [1.504, 8.372, 19.214], [1.618, 6.562, 22.874], [9.194, 2.909, 17.81], [2.664, 10.107, 19.147], [4.807, 4.486, 15.381], [1.57, 1.701, 13.761], [2.527, 7.502, 12.59], [1.306, 2.93, 17.547], [4.286, 6.932, 14.613], [1.984, 1.714, 11.543], [6.759, 8.315, 19.522], [4.136, 8.607, 13.241], [8.448, 6.66, 14.833], [2.968, 9.174, 14.932], [4.84, 1.976, 14.514], [6.792, 4.701, 19.032], [0.676, 3.746, 14.081], [5.226, 4.844, 17.522], [3.781, 7.025, 17.341], [1.159, -0.054, 15.18], [10.5, 4.789, 17.789], [0.447, 6.255, 11.402]]}, "run_times": ["melt and quench of 2 cells with the learned potential PET-MAD, 64 runs (162 atoms): 2,376 to 4,956 s each on 4 vCPUs (AMD EPYC, Intel Xeon).", "r²SCAN relaxation, 126 runs (162 atoms): 130 to 880 s each on 16 vCPUs (AMD EPYC, Intel Xeon).", "HSE06 single point, 4 runs (162 atoms): 788 to 1,684 s each on 16 vCPUs (Intel Xeon)."]}